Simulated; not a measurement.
{"formula": "Ce3Tl", "space_group": "Pm-3m", "property": "magnetic ground state among collinear orders", "method": {"name": "r²SCAN", "program": "dft", "known_error": "On compounds of Ce, Yb and the actinides in our tests, it told rightly whether a magnet has a net moment or is an antiferromagnet in 29 of 41, and gave moments to 30 of 43 that have no magnetic order."}, "notes": ["The moments are spins alone, and a site's is that within a sphere whose radius is about 0.4 of its atom's shortest bond.", "The values with spin–orbit coupling rest on a further run, with no atom moved and the spins started along c. All the others leave it out.", "The polarisation is averaged over about 0.1 eV.", "r²SCAN leaves the 4f electron of trivalent Ce at the Fermi level, which can make an insulator a metal. A partly filled 4f shell has several states in r²SCAN, and a calculation can end in one that is up to 0.1 eV per atom above the lowest.", "r²SCAN can give a metal moments that are too large, or that the real one lacks, and can choose the wrong order.", "The moment on Ce is the spin alone, without the orbital moment, which opposes the spin and is usually larger."], "caution": "Some of these results are doubtful; see the notes after them.", "values": {"magnetic_order": "ferromagnetic", "kind_of_order_is_decided_in_this_method": false, "net_moment_μB_per_formula_unit": 4.93, "magnetisation_T": 0.49, "site_moments_μB": {"Ce": 1.39, "Tl": -0.13}, "spin_polarisation_at_fermi_level_percent": 74, "with_spin_orbit": {"sizes_of_spin_moments_μB": {"Ce": 1.38}, "net_spin_moment_μB_per_formula_unit": 4.91}, "without_it_on_the_same_k_points": {"sizes_of_spin_moments_μB": {"Ce": 1.39}, "net_spin_moment_μB_per_formula_unit": 4.92}, "list_of_orders": [{"order": "parallel spins", "energy_meV_per_magnetic_atom": 0}, {"order": "spins opposed in 1/4 of the Ce–Ce pairs at 3.47 Å and half at 4.91 Å", "energy_meV_per_magnetic_atom": 32}, {"order": "spins opposed in 1/3 of the Ce–Ce pairs at 3.47 Å and 1/3 at 4.91 Å", "energy_meV_per_magnetic_atom": 44}, {"order": "spins opposed in half of the Ce–Ce pairs at 3.47 Å and all at 4.91 Å (1.0 μB on Ce)", "energy_meV_per_magnetic_atom": 63}]}, "structure": {"cell": {"a": 4.906}, "sites": [["Ce", "3c", 0, 0.5, 0.5], ["Tl", "1a", 0, 0, 0]], "relaxed_in": "r²SCAN", "starting_structure": "a measured one from the Crystallography Open Database"}, "ground_state": {"method": "r²SCAN", "program": "dft", "energy_above_hull_meV_per_atom": 0}, "notes_on_the_results": {"notes": ["By their coarse meshes of k-points, the list's energies can be several meV off.", "Its volume ends 6% smaller than in the measured structure from which it began, which is beyond the usual error.", "The magnetic order is undecided, since the states that were compared may fill their orbitals differently. The values are for the one that ends lowest.", "This is the lowest state found from seven collinear starts. The list's distances and energies, per Ce, are from rougher runs with fewer k-points, on the structure relaxed from parallel spins. With the two compared states relaxed and with the full k-points, the best other state of short period lies 41 meV per Ce higher. An order that turns over less often, as with two layers up and two down, lies closer to parallel spins, at +27 meV per Ce with the full k-points, but isn't counted as the best other state. The list leaves out further states, from +68 up.", "In our runs on such 4f spins, the parallel order and the best opposed one mostly lie within a few meV, so a difference this large probably comes from another filling of the 4f orbitals. So the order is in doubt."]}}